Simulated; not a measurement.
{"formula": "Sr2Pd3Sb2", "space_group": "P2_1/c", "property": "Bader charges", "method": {"name": "r²SCAN+rVV10, with Bader's analysis of the density", "program": "our DFT code", "known_error": "In our tests on over 100 crystals, our DFT code's and VASP's mean charges of an element differed by 0.01 e in the median, and by about 0.3 e at most, in perchlorates, where our DFT code's match a calculation with all the electrons."}, "notes": ["Sites are numbered by element in the order of the structure's list, and are given only where an element's atoms differ by 0.05 e or more.", "A Bader charge is not an oxidation state: in a salt it's usually smaller, and in an alloy it also counts how the atoms share the space.", "Our own script averages the atoms' charges, and gives any maximum of the density on a bond between two like atoms of a non-metal or metalloid to those atoms.", "Electrons between the atoms, as in an electride, count as an atom's unless the density has a maximum there.", "The values leave out spin–orbit coupling."], "values": {"mean_charges_e": {"Sr": 1.4, "Pd": -0.69, "Sb": -0.37}, "charges_of_unlike_sites_e": {"Pd1": -0.73, "Pd2": -0.67}, "mean_basin_volumes_Å3": {"Sr": 20.1, "Pd": 24.7, "Sb": 30.8}}, "structure": {"cell": {"a": 6.446, "b": 8.347, "c": 7.637, "beta": 121.11}, "sites": [["Sr", "4e", 0.1879, 0.1439, 0.4276], ["Pd", "2a", 0, 0, 0], ["Pd", "4e", 0.4898, 0.5706, 0.3352], ["Sb", "4e", 0.3044, 0.7207, 0.5419]], "relaxed_in": "r²SCAN+rVV10", "starting_structure": "a calculated one from the Alexandria database"}, "ground_state": {"method": "r²SCAN+rVV10", "program": "our DFT code", "energy_above_hull_meV_per_atom": 98, "magnetic_order": "none"}, "run_times": {"this_property": ["Our DFT code, r²SCAN+rVV10 single point with Bader charges (14 atoms, 252 k-points): 27 s on 16 vCPUs (Intel Xeon)."]}}